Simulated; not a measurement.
{"formula": "Tl2Cd2(SO4)3", "space_group": "P2_13", "property": "relaxed structure and ground state", "method": {"name": "RPBE", "program": "dft", "in_general": "The crystal is relaxed with density functional theory in a plane-wave PAW code, using RPBE, a GGA functional, with spin. DFT starts from a learned potential's guess (PET-MAD or PET-OMat) where that lies near the starting structure, and from the starting structure too where the guess goes far. A few collinear magnetic orders are tried wherever a moment survives, and the relaxation keeps the starting symmetry unless such an order lowers it. All this is at 0 K, for perfectly ordered crystals, without zero-point energy, spin–orbit coupling, a Hubbard U or long-range dispersion forces.", "caveats": ["Spin–orbit coupling, which is left out, may narrow this gap. In our tests on 202 insulators with thallium, pooled over methods from PBE and r²SCAN to hybrids and G₀W₀, it took 0.15 eV off the gap in the median, and up to 1.0."]}, "structure": {"cell": {"a": 10.826}, "sites": [["Tl", "4a", 0.0547, 0.0547, 0.0547], ["Tl", "4a", 0.8159, 0.8159, 0.8159], ["Cd", "4a", 0.3308, 0.3308, 0.3308], ["Cd", "4a", 0.5869, 0.5869, 0.5869], ["S", "12b", 0.0157, 0.2245, 0.3753], ["O", "12b", -0.0129, 0.5939, 0.1753], ["O", "12b", 0.0136, 0.0662, 0.7347], ["O", "12b", 0.032, 0.8103, 0.2218], ["O", "12b", 0.0873, 0.8548, 0.7584]], "relaxed_in": "RPBE", "starting_structure": "a measured one from the Crystallography Open Database", "before_relaxation": {"space_group": "P2_13", "cell": {"a": 10.421}, "sites": [["Tl", "4a", 0.0518, 0.0518, 0.0518], ["Tl", "4a", 0.8175, 0.8175, 0.8175], ["Cd", "4a", 0.3322, 0.3322, 0.3322], ["Cd", "4a", 0.5896, 0.5896, 0.5896], ["S", "12b", 0.0141, 0.2222, 0.3758], ["O", "12b", 0.0001, 0.5958, 0.1732], ["O", "12b", 0.0121, 0.061, 0.741], ["O", "12b", 0.038, 0.8161, 0.218], ["O", "12b", 0.0981, 0.8553, 0.747]]}}, "values": {"volume_Å3_per_atom": 16.69, "density_g_per_cm3": 4.83, "formation_energy_eV_per_atom": -1.201, "band_gap_eV": 3.66, "least_direct_gap_eV": 3.67, "magnetic_order": "none"}, "measured": ["Measured at 295 K: a = 10.421 Å (Guelylah et al., Acta Crystallographica C, 1996; COD 2005699). The relaxed volume is 12.1% larger. In the measured cell, the relaxed fractional coordinates put every atom within 0.17 Å of its measured place."], "notes_on_the_results": {"notes": ["Relaxed Tl₂Cd₂(SO₄)₃: space group P2_13, 76 atoms in the primitive cell, 16.69 Å³ per atom, 4.83 g/cm³", "Neighbours: Tl1 has 9 O (3 at 2.99, 3 at 3.21 and 3 at 3.49 Å) [6 more O at 3.79 to 3.89 Å]. Tl2 has 12 O at 3.03 to 3.56 Å [3 more O at 3.69 Å]. Cd1 and Cd2 have 6 O at 2.32 to 2.43 Å [CdO₆ octahedron, angles 81 to 101°]. S has 4 O at 1.49 to 1.52 Å. O1 and O4 have 1 S at 1.51 to 1.52 Å, 1 Cd at 2.32 to 2.33 Å (S–O–Cd 129 to 141°) and 1 Tl at 2.99 to 3.03 Å. O2 has 1 S at 1.50 Å, 1 Cd at 2.38 Å (S–O–Cd 157°) and 3 Tl (1 at 3.32, 1 at 3.49 and 1 at 3.56 Å). O3 has 1 S at 1.49 Å, 1 Cd at 2.43 Å (S–O–Cd 166°) and 2 Tl at 3.21 and 3.39 Å. The shortest Tl–S distance is 3.67 Å.", "Formation energy: −1.201 eV per atom, from hcp Tl (space group P6_3/mmc), hcp Cd (space group P6_3/mmc), orthorhombic S₈ (space group Fddd) and O₂ molecules.", "Magnetism: no moments survive from a start with parallel spins.", "Band gap (RPBE): 3.66 eV, indirect, from a point near k = (0.22, 0, 0) to Γ. At their nearest, the two edges' k-points lie 0.13 Å⁻¹ apart. The least direct gap is 3.67 eV, at Γ. Spin–orbit coupling, which is left out, may narrow this gap. In our tests on 202 insulators with thallium, pooled over methods from PBE and r²SCAN to hybrids and G₀W₀, it took 0.15 eV off the gap in the median, and up to 1.0. Here k is in the reciprocal axes of the conventional cell."]}, "run_times": {"this_calculation": ["The learned potential PET-MAD, first guess at the structure, which DFT may not use (76 atoms): 19 s on 4 vCPUs (AMD EPYC).", "RPBE single point (76 atoms, 3×3×3 k-mesh, spin-polarised): 1.8 min on 16 vCPUs (Intel Xeon).", "RPBE relaxation, 2 runs (76 atoms): 50 s (32 k-points, 2 steps) and 4.3 min (3×3×3 k-mesh, 15 steps) on 16 vCPUs (AMD EPYC).", "RPBE single point with band energies, 2 runs (76 atoms, 3×3×3 k-mesh): 59 s (bands at 9 k-points) and 97 s (bands at 19 k-points) on 16 vCPUs (AMD EPYC).", "Together these used 2.6 vCPU-hours."]}}